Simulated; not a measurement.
{"formula": "NiPt2Au", "space_group": "P4/mmm", "property": "orbital make-up of the electronic states", "method": {"name": "r²SCAN, with Löwdin's projections of the states", "program": "our DFT code", "known_error": "In our tests on 61 crystals, our DFT code and VASP agreed within 0.05 eV on a centre and 1 point on a share nine times in ten, but another choice of orbitals often changes a share by 10 to 60% of itself, and typically moves a centre by 0.1 eV, or by 0.3 for an early metal's d and 0.7 for a metal's p."}, "notes": ["Our DFT code projects the states on free atoms' orbitals, made orthogonal by Löwdin's method, and our own script averages over energy, so counts and shares are approximate.", "A shell's centre is the mean energy of the middle 80% of its filled states, over all its element's atoms, and its marks are the means around their 10% and 90% points. Its count includes its share of the bonds, so a formally empty shell has one too.", "Energies are from the Fermi level, and states are counted down to −12 eV. A shell may have gaps between its marks, so its centre is a mean and needn't be a level. Weight in a distant band can pull a mark far out, and the centre too.", "Densities of states are of both spins, and are converged to about 5%, except beside narrow peaks and in dips. Those at the Fermi level are averaged over about 0.1 eV, so beside a steep edge they take in its tail.", "The rest of the states lies in shells that aren't named, such as most elements' outer s, or in no orbital, as between the atoms. Most metals' empty p shells aren't projected on, so their neighbours' counts and shares take in part of that weight.", "These states are calculated without spin–orbit coupling, which would split Au 5d and Pt 5d.", "The remaining notes are on the crystal's structure and ground state.", "r²SCAN can give a metal moments that are too large, or that the real one lacks, and can choose the wrong order."], "structure": {"cell": {"a": 2.786, "c": 7.608}, "sites": [["Ni", "1a", 0, 0, 0], ["Pt", "2h", 0.5, 0.5, 0.2196], ["Au", "1b", 0, 0, 0.5]], "relaxed_in": "r²SCAN", "starting_structure": "a calculated one from the Alexandria database"}, "values": {"filled_shells": {"Ni 3d": {"electrons_per_atom": 8.6, "centre_eV": -2.4, "lower_mark_eV": -4.7, "upper_mark_eV": -0.7}, "Pt 5d": {"electrons_per_atom": 9.1, "centre_eV": -3.22, "lower_mark_eV": -5.8, "upper_mark_eV": -0.9}, "Au 5d": {"electrons_per_atom": 9.7, "centre_eV": -4.36, "lower_mark_eV": -6.4, "upper_mark_eV": -1.8}}, "states_at_the_fermi_level_per_eV_per_atom": 0.61, "mean_states_per_eV_per_atom_in_ranges_from_the_fermi_level": {"−1.5 to 0 eV": 1.3, "−0.3 to 0 eV": 0.6, "0 to 0.3 eV": 0.78, "0 to 1.5 eV": 0.5}, "shares_at_the_fermi_level_percent": {"Pt 5d": 41, "Ni 3d": 35, "Au 5d": 7, "the rest": 17}, "states_at_the_fermi_level_per_eV_per_atom_of_its_element": {"Ni 3d": 0.87, "Pt 5d": 0.5, "Au 5d": 0.16}}, "ground_state": {"method": "r²SCAN", "program": "our DFT code", "energy_above_hull_meV_per_atom": 39, "magnetic_order": "ferromagnetic"}, "notes_on_the_results": {"notes": ["Within 1.5 eV of the Fermi level the density of states, per eV and atom and averaged over about 0.1 eV, is highest (1.97) at the lower end of that range. Within 1.5 eV of the Fermi level it is lowest (0.22) at the upper end of that range."]}, "run_times": {"this_property": ["Our DFT code, r²SCAN single point with density of states (4 atoms, 845 k-points, 4,761-point k-mesh for the density of states, spin-polarised): 64 s on 4 vCPUs (Intel Xeon)."]}}